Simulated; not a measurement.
{"formula": "Ba6SnNb4O18", "space_group": "R-3m", "property": "point defect", "of": {"defect": "N on O's site", "site": ["O", "18h", 0.1635, 0.8365, 0.6944]}, "method": {"name": "HSE06 supercell at one k-point, with the atoms held where r²SCAN left them after a search in PBEsol, and corrected for its size", "program": "VASP 6.6.1, with our DFT code for the band gap and the permittivities, and pydefect 0.10.1 for the correction"}, "notes": ["Only the nearest neighbours are listed, so longer bonds may be left out.", "The remaining notes are on the crystal's structure and ground state.", "In a wide-gap oxide of Ti, V, Nb, Ta, Mo or W, the gap in r²SCAN is typically 0 to 15% below the measured edge of absorption, by our tests."], "caution": "Some of these results are doubtful; see the notes after them.", "values": {"host_band_gap_eV": 4.76, "stable_charges": [3, 2, 0, -1], "transition_levels": [{"charges": "+3/+2", "above_valence_band_eV": 0.21, "below_conduction_band_eV": 4.55}, {"charges": "+2/0", "above_valence_band_eV": 1.59, "below_conduction_band_eV": 3.18}, {"charges": "0/-1", "above_valence_band_eV": 1.61, "below_conduction_band_eV": 3.16}]}, "structure": {"cell": {"a": 5.816, "c": 42.607}, "sites": [["Ba", "6c", 0, 0, 0.086], ["Ba", "6c", 0, 0, 0.1864], ["Ba", "6c", 0, 0, 0.3614], ["Sn", "3a", 0, 0, 0], ["Nb", "6c", 0, 0, 0.2762], ["Nb", "6c", 0, 0, 0.4492], ["O", "18h", 0.1635, 0.8365, 0.6944], ["O", "18h", 0.1636, 0.8364, 0.2521], ["O", "18h", 0.1634, 0.8366, 0.5313]], "relaxed_in": "r²SCAN", "starting_structure": "a calculated one from the Materials Cloud three-dimensional crystals database, as copied in the data set Massive Atomic Diversity"}, "ground_state": {"method": "r²SCAN", "program": "our DFT code", "energy_above_hull_meV_per_atom": 0, "magnetic_order": "none"}, "notes_on_the_results": {"notes": ["Charges from +3 to −1 were calculated, in a supercell of 87 atoms whose images lie 10.1 Å apart. There, at one mean-value k-point, away from Γ, VASP relaxed 20 defect structures with PBEsol, and then, with r²SCAN, the best at each charge that the defect held. A relaxation stops, often at its first step in the second functional, once it is predicted to gain under 4 meV more in the first or 8 meV in the second, and that gain is counted. One that runs out of steps may have up to 50 meV left. The size correction (after Kumagai and Oba) uses a static permittivity of 20 to 37 by axis. Of three sites it is on the one that is lowest at a charge of −1, by 0.07 and 0.78 eV in PBEsol. Its other charges were started only there, and on another site its levels may differ.", "VASP then ran HSE06 on five of the defect's structures and on the perfect cell, with the atoms held. Those are the states that were stable in r²SCAN or might become so, and the hybrid hasn't tested any other charge. The valence-band top is the perfect cell's highest level, moved by r²SCAN's step from its k-point to the true top, and the gap of 4.8 eV is HSE06's by our DFT code. These values leave out spin–orbit coupling, which narrows the ground state's gap by 0.02 eV.", "As the Fermi level rises through the gap, the defect's charge goes from +3 to +2, then 0, then −1. (+3/+2) lies 0.21 eV above the valence-band top and 4.55 eV below the conduction-band bottom. (+2/0) lies 1.59 eV above the valence-band top and 3.18 eV below the conduction-band bottom. It takes more than one electron at once (negative U), and there the charge +1 lies 0.27 eV higher. (0/−1) lies 1.61 eV above the valence-band top and 3.16 eV below the conduction-band bottom.", "Counting from the valence-band top, the study from r²SCAN's energies, in the same gap, has (+3/+2) at 0.48 eV; (+2/0) at 1.43 eV; (0/−1) at 1.67 eV.", "At a charge of −1, it has 1 Nb at 1.91 Å, 1 Sn at 2.08 Å and 4 Ba at 2.91 to 3.03 Å, where O had 1 Nb at 2.07 Å, 1 Sn at 2.08 Å and 4 Ba at 2.89 to 3.02 Å. At a charge of 0, with one unpaired electron and 69% of the atoms' spin on one N, it has 1 Sn at 2.11 Å, 1 Nb at 2.11 Å and 4 Ba at 2.94 to 3.05 Å, where O had 1 Nb at 2.07 Å, 1 Sn at 2.08 Å and 4 Ba at 2.89 to 3.02 Å. At a charge of +2, with one unpaired electron and 85% of the atoms' spin on one N and one O, it has 1 O at 1.36 Å, 1 Sn at 2.17 Å, 1 Nb at 2.21 Å and 4 Ba at 2.98 to 3.17 Å, where O had 1 Nb at 2.07 Å, 1 Sn at 2.08 Å and 4 Ba at 2.89 to 3.02 Å, and one O atom has moved 1.5 Å towards the defect's site. At a charge of +3, it has 1 O at 1.28 Å, 1 Sn at 2.20 Å and 2 Ba at 3.02 Å, where O had 1 Nb at 2.07 Å, 1 Sn at 2.08 Å and 4 Ba at 2.89 to 3.02 Å (of which 2 Ba are now 3.13 to 3.23 Å away and 1 Nb is now 2.28 Å away), and one O atom has moved 1.7 Å towards the defect's site.", "At a charge of +3, HSE06 leaves a force of 2.2 eV/Å, net of any in the perfect cell, on an atom, so that state might gain up to some tenths of an eV by relaxing.", "That near the valence-band top, and at so high a charge, (+3/+2) may not lie in the gap at all, given the error of the correction for the cell's size.", "In the study in r²SCAN, the last hole at a charge of +3 is bound hardly more deeply, if at all, than one that traps itself in the perfect crystal, which gains 0.61 eV with its self-interaction avoided. So it may belong or pass to the host, and that charge may not be stable. In such a compound of Nb, HSE06's gap may be too wide as well as too narrow, and the levels' depths err with it."], "on_the_method": {"known_error": "Only two deep acceptors' levels were checked, which were 0.06 and 0.13 eV deeper than measured."}}, "run_times": {"this_property": ["Our DFT code, r²SCAN single point (29 atoms, 32 k-points): 14 s on 4 vCPUs (AMD EPYC).", "Our DFT code, HSE06 single point with band energies (29 atoms, 16 k-points, bands at 5 k-points): 3.0 min on 16 vCPUs (AMD EPYC).", "Our DFT code, r²SCAN single point with band energies (29 atoms, 50 k-points, bands at 4 k-points): 18 s on 4 vCPUs (AMD EPYC).", "Our DFT code, r²SCAN DFPT Γ-point phonons, permittivity and Born charges with their ground state (29 atoms, 32 k-points, further k-points of its own for the field's response): 1.8 min on 16 vCPUs (AMD EPYC).", "pydefect, finite-size charge corrections, 26 runs: 2 to 4 s each on 4 vCPUs (AMD EPYC), summing to 72 s.", "Its runs, timed or not, include those on the perfect crystal, and the semilocal search for the defect's structures."]}}